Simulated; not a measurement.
{"film": "amorphous Ga–Zn oxide (Ga:Zn = 1:5)", "defect": "one H in an oxygen vacancy", "method": "Plane-wave PAW DFT in VASP 6.6.1, with the potentials In_d, Ga_d_GW, Zn, O and H, at 450 eV, in a periodic amorphous cell of about 72 metal atoms, made self-consistent at the one k-point (¼, ¼, ¼). Each run begins with a rough one in PBEsol, which in a charged cell gives a BRMIX warning, as it starts from neutral atoms. Every run is a single point at a structure that r²SCAN relaxed in our DFT code, in a cell that a learned potential had quenched. A defect's structure is a minimum from a search about one site. It needn't be the lowest there, nor its charge the stable one. The cell has one defect for about 100 O, and a uniform background cancels any charge. Its O are matched to the perfect film's by the least movement, which also names any vacant site, and a distance from the defect is from the nearest of that site and its H. r²SCAN and LAK are meta-GGAs, and HSE06 is a screened hybrid. A quadrupole coupling, as NMR sees it, is C_Q = eQV_zz/h, where V_zz is the largest principal value in size of the electric field gradient at the nucleus, with the atoms at rest and no spin. η is that tensor's asymmetry, from 0 to 1, and near 1 the sign of C_Q means little. Q is 2.85783 for ²H, −25.58 for ¹⁷O, 772 for ¹¹⁵In, 107 for ⁷¹Ga and 122 for ⁶⁷Zn, in mb (Pyykkö, Mol. Phys. 116, 1328, 2018), the last good to 8%. The cores are frozen, so their polarisation is left out. The atoms described are any H, any hydroxyl's O, the nearest metal to any H on metal and, where electrons are trapped, the nearby metal or pair of metals whose spheres gain most s electrons in r²SCAN. Beside an H, those must also match the metals that hold the electrons in our DFT code. If that leaves no O or no metal, the most changed one is added, which is that within 4 Å whose 1s level the defect moves most, up or down. In, Ga and Zn count as bonded to O within 2.65, 2.35 and 2.5 Å, and to H within 2.45, 2.2 and 2.25, and H to O within 1.3.", "film's_making": "The film is modelled by 7 cubic, periodic and stoichiometric cells of 150 atoms, with no surface and no hydrogen of their own. A learned potential cooled each from a melt, at 30 K/ps from 1,900 to 700 K, at no pressure. Most compositions were cooled more slowly, but those like this one then tend to crystallise. 1 more of this film's cells was dropped for beginning to crystallise. r²SCAN relaxed the cells to zero pressure, though a cube keeps a shear stress of about 1 GPa, and aged them: it put a vacancy (neutral, and +2) or a proton at each O, or a hydride beside each metal atom, relaxed, undid that and relaxed again, and kept any form that was over 0.04 eV lower with no O–O or metal–metal bond. A wider search can still find lower ones. A sputtered or ALD film isn't made so, and its structure may differ.", "known_errors": "Against PySCF's r²SCAN with all electrons in 11 small molecules, the gradients at In, Ga and Zn were on average 10 to 12% too small with the usual potentials, and 2 to 4% with semicore ones, which free the next s and p shells. With either they were about 4% too small at O, and 3% too large at H. In four cells of amorphous InGaZnO₄, semicore potentials raised In's by 10%, Ga's by 9% and Zn's by 4%. No value here is corrected for that. In five defects' cells with the usual potentials, a cutoff of 600 eV or four k-points moved an element's in r²SCAN by under 1% on average. No larger cell was tried, and no second code has repeated a film.", "lab_check": "Against seven measured couplings of Zn, Ga and O in crystalline oxides and hydroxides, r²SCAN's median miss was 20%, which misses our bar of 15%, LAK's 20% and HSE06's 18%. r²SCAN's were 20 to 26% too small at three Ga, 43% at the one Zn, and up to 17% too large at three O. With semicore potentials, which we tried afterwards, its median miss was 18%. We found none at In or H, or in a film.", "series": "Quadrupole couplings: single H atoms in oxygen vacancies in amorphous Ga–Zn oxide (Ga:Zn = 1:5)", "cell": {"name": "cell 5, site 81", "atoms_with_no_defect": "Ga12 Zn60 O78", "side_Å": 12.34, "film's_density_g/cm³": 5.27}, "charge": "+1", "hydrogen_is": "H on metal", "metals_about_the_vacant_site_in_the_perfect_film": "GaZn2", "atoms_within_4_Å_of_the_defect_or_described_below,_by_their_numbers_in_this_cell,_xyz_in_Å": "the vacant site: -0.15 -0.07 0.09; H 149: 0.00 0.00 0.00; Ga 3: 0.46 1.35 0.87; Zn 48: -1.02 -0.45 -1.58; Zn 30: 1.03 -1.78 0.49; O 100: -2.52 -1.15 -0.60; O 143: -0.47 2.77 0.16; O 103: 1.84 -0.88 1.95; O 144: 2.28 1.67 0.68; O 148: -0.46 -3.04 0.49; O 87: 0.16 1.45 2.68; O 131: -0.15 -1.96 -2.36; O 138: -1.00 1.09 -2.76; Ga 10: -2.16 -2.42 0.73; Zn 59: -3.16 0.10 1.30; O 133: -2.36 -1.38 2.20; O 140: 2.25 -2.40 -0.79; Zn 29: -1.12 2.77 -1.78; Zn 66: 3.39 0.08 1.19; O 145: -2.61 1.75 2.08; O 99: 2.13 1.47 -2.74; Zn 35: 1.78 -1.98 -2.75; Zn 34: 1.46 0.31 3.57; Zn 51: 2.64 2.56 -1.23; Zn 45: -0.31 -3.67 -1.52", "nuclei": [{"nucleus": "²H of atom 149", "is": "an H on metal", "neighbours_(and_how_many_O_each_metal_has)": "Ga at 1.67 Å (3 O), Zn at 1.93 Å (3 O), Zn at 2.12 Å (3 O); nearest O at 2.81 and 2.82 Å", "C_Q_MHz": {"r²SCAN": 0.059, "LAK": 0.062, "HSE06": 0.061}, "η": {"r²SCAN": 0.39, "LAK": 0.39, "HSE06": 0.4}}, {"nucleus": "¹⁷O of atom 99", "is": "the most changed O within 4 Å", "neighbours_(and_how_many_O_each_metal_has)": "Zn at 1.93 Å (4 O), Zn at 1.93 Å (4 O), Zn at 1.93 Å (4 O)", "from_the_defect_Å": 3.76, "in_the_perfect_film": "Zn at 1.98 Å (4 O), Zn at 1.99 Å (4 O), Zn at 2.02 Å (4 O), Zn at 2.27 Å (4 O)", "moved_from_there_Å": 0.4, "in_the_perfect_film_in_r²SCAN": {"C_Q_MHz": 3.85, "η": 0.61}, "C_Q_MHz": {"r²SCAN": 5.11, "LAK": 4.69, "HSE06": 5.28}, "η": {"r²SCAN": 0.62, "LAK": 0.63, "HSE06": 0.63}}, {"nucleus": "⁷¹Ga of atom 3", "is": "the nearest metal to an H on metal", "neighbours": "O at 1.84, 1.84 and 1.85 Å; H at 1.67 Å; nearest metal Zn at 3.04 Å", "from_the_defect_Å": 1.67, "in_the_perfect_film": "O at 1.79, 1.85, 1.86 and 1.88 Å; nearest metal Zn at 3.00 Å", "moved_from_there_Å": 0.07, "in_the_perfect_film_in_r²SCAN": {"C_Q_MHz": -13.4, "η": 0.35}, "C_Q_MHz": {"r²SCAN": 7.2, "LAK": 7.1, "HSE06": 7.6}, "η": {"r²SCAN": 0.45, "LAK": 0.46, "HSE06": 0.48}}], "other_atoms_within_4_Å": {"columns": "the atom (and its neighbours), its distance from the defect in Å, C_Q in MHz in the perfect film in r²SCAN, the same here in r²SCAN, LAK and HSE06, and η here in r²SCAN", "rows": ["Zn 48 (3 O and 1 H, was 4 O) 1.92 11.5 33.9 34.4 34.5 0.16", "Zn 30 (3 O and 1 H, was 4 O) 2.12 19.8 43.2 44.0 43.8 0.24", "O 100 (GaZn3) 2.70 3.58 3.69 3.48 3.81 0.27", "O 143 (GaZn3) 2.81 -2.37 -3.02 -2.91 -3.16 0.43", "O 103 (Zn4) 2.82 3.30 3.43 3.23 3.50 0.61", "O 144 (GaZn3) 2.90 1.78 -1.98 -1.89 -2.09 0.53", "O 148 (GaZn3) 3.02 -2.91 3.22 3.06 3.31 0.79", "O 87 (Ga2Zn) 3.02 4.09 4.42 4.07 4.62 0.84", "O 131 (Zn4) 3.07 -1.59 -2.00 -1.96 -2.04 0.54", "O 138 (Zn4) 3.13 1.71 -1.32 -1.26 -1.36 0.27", "Ga 10 (4 O) 3.16 11.1 -8.7 -8.7 -9.1 0.96", "Zn 59 (4 O) 3.25 44.0 47.0 47.8 47.6 0.27", "O 133 (GaZn2) 3.33 5.06 4.75 4.39 4.95 0.34", "O 140 (Zn4) 3.39 -2.22 2.53 2.49 -2.58 0.98", "Zn 29 (4 O) 3.47 -16.5 -16.5 -16.7 -17.4 0.87", "Zn 66 (4 O) 3.59 31.9 32.4 32.9 32.6 0.27", "O 145 (GaZn3) 3.65 2.79 2.87 2.74 2.93 0.86", "Zn 35 (4 O) 3.82 26.3 24.9 25.3 25.5 0.93", "Zn 34 (4 O) 3.85 19.2 25.5 25.7 25.8 0.55", "Zn 51 (4 O) 3.88 11.6 18.0 18.3 18.7 0.92", "Zn 45 (4 O) 3.94 22.3 26.7 27.3 27.2 0.65"]}, "run_times": ["r²SCAN ground state, with core levels and field gradients, in VASP, 2 runs (150 atoms): 380 to 395 s each on 16 vCPUs (AMD EPYC).", "LAK ground state, with core levels and field gradients, in VASP (150 atoms): 384 s on 16 vCPUs (Intel Xeon).", "HSE06 ground state, with core levels and field gradients, in VASP (150 atoms): 2,363 s on 16 vCPUs (AMD EPYC)."]}